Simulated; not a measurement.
{"title": "Selective deposition: H₂ [hydrogen] on what MoO₂(acac)₂ [bis(acetylacetonato)dioxomolybdenum] leaves on β-Si₃N₄(0001) with 6.0 OH and 6.0 NH per nm²", "notation": "A star marks what is bound to the surface. ·H marks a molecule or ligand that has taken up a hydrogen. acac is acetylacetonato. ·H₂ marks one that has taken up two. Where an atom is called the face's, it may be the fragment's.", "series": [{"series": "Selective deposition: H₂ [hydrogen] on what MoO₂(acac)₂ [bis(acetylacetonato)dioxomolybdenum] leaves on each surface", "what_changes": "the surface"}, {"series": "Selective deposition: H₂ [hydrogen] on what each precursor leaves on β-Si₃N₄(0001) with 6.0 OH and 6.0 NH per nm²", "what_changes": "the precursor"}, {"series": "Selective deposition: each co-reactant on what MoO₂(acac)₂ [bis(acetylacetonato)dioxomolybdenum] leaves on β-Si₃N₄(0001) with 6.0 OH and 6.0 NH per nm²", "what_changes": "the co-reactant"}], "method": {"slab": "The slab was cut from the bulk crystal, with five atomic planes. Its lowest layers are held at the bulk's places, and their cut bonds are capped with H. Its top was annealed with the learned potential PET-MAD-S 1.6, and r²SCAN+rVV10 then chose among several forms. It carries the product of the fastest first reaction that was found, O–H* + MoO₂(acac)₂ → O–MoO₂(acac)* + Hacac. For this record DFT relaxed all but the 60 held atoms of the slab's 166 (MoSi₄₅C₅H₄₂N₆₀O₁₃), in a periodic cell of 13.16 by 13.16 Å at 120° (1.50 nm²) that is 27.5 Å high.", "dft": "Plane-wave PAW DFT, with a cutoff of 540 eV (around which the plane waves fade out), the Γ point alone, Gaussian smearing of 0.01 eV and a dipole correction. Each gas is one molecule in a box, at the same cutoff. Structures were converged on r²SCAN+rVV10's own forces, to 0.03 eV/Å unless a doubt says otherwise, by our optimiser, in which a learned potential only chooses the next point. Each energy is then a single point with a search for lower electronic states, magnetic ones included. The values in HSE06-D3(BJ), optB88-vdW, rev-vdW-DF2 and ωB97M-V are such single points on r²SCAN+rVV10's structures, and not those methods' own minima or saddles.", "search_for_poses": "The bound state is the lowest unreacted one that the searches for reactions met, so only places near the reacting sites were tried.", "search_for_reactions": "The sorts of reaction were chosen by rule, from the molecule's groups and the face's sites. Each was searched with the potential PET-MAD (PET-MAD-S 1.6, learned from r²SCAN without spin), with D3(BJ) added, from many docked starts at a few sites of each kind, by climbing from half-made bonds and by driving them. A second search with a learned potential proposed further paths. DFT followed the likeliest paths of the likeliest sorts, going by their tops and by how firmly their products are held. A product is its own path's, and a lower one may lie at another site. A saddle has a negative curvature in DFT, and was followed down on both sides. No barrier was searched for between the gas, the bound state and a path's own start. A lower path, or another reaction altogether, may exist.", "warnings": "The optimiser's points go through the program's interface for dynamics, which can warn of a trajectory's energy whenever the search jumps to an unrelated structure. A real change of electronic state at a given structure shows against its single point, and is then listed as a doubt.", "states": "All of these are r²SCAN+rVV10's, unless a key names another method. An atom's number is its place in the cell, and a bonded neighbour is any atom within about 1.3 times the sum of the covalent radii, which at a saddle can be a mere contact. Energies count from the surface before the step, with any arriving gas far away. An imaginary wavenumber is from DFT's curvature along a direction that the optimiser's model gave, so its size is a lower limit. A slab's gap and edges are those of the whole thin slab at its k-points, surface states and underside included, so they aren't the material's own. Where a molecule has no bound empty level, its LUMO is a state of its box. The dipole is the whole cell's, and is positive where its positive end is on top. Lists of vibrations hold the other atoms still, and so can give a smaller imaginary one. Positions are those of the molecule and the atoms that hold it, with the vacuum along +z."}, "known_errors": ["This method's transition states missed our check against measurements: r²SCAN+rVV10 put 18 of 19, mostly of small molecules on silicon and metals, lower against the gas than experiments do, and was off by 0.38 eV on average (76% of their mean size, or 3.7 decades in a rate at 250 °C), and rev-vdW-DF2 by 0.30 eV (59%). A second check judged r²SCAN+rVV10's mean errors by pass marks that we fixed beforehand. Its measurements are mostly of small molecules, and its desorptions mostly of weakly bound ones, near 200 K. The 55 free-energy barriers to desorption from metals were 22% off, mostly too high, which passes, but is no better than guessing one value for all (rev-vdW-DF2 was 30% off, mostly too low, and misses). Without Au and Ag r²SCAN+rVV10's error is 32%, which would miss. The 31 on bare oxides and graphite were 18% off, which passes (rev-vdW-DF2 was 29% off, and misses). The 20 prefactors of desorption were 1.5 decades off, mostly too high, which only just passes, but is no better than guessing one value for all. The 16 free-energy barriers to a first reaction on metals were 26% off, mostly too low, which misses (rev-vdW-DF2 was 26% off, mostly too low, and misses). The 14 free-energy barriers to a layer's decomposition on metals were 51% off, mostly too high, which misses, and is no better than guessing one value for all (rev-vdW-DF2 was 50% off, and misses). The worst was four times too high, in a perfect layer that left its fragments no free site, and 3 more layers gave no value. The 10 chances that a precursor reacts at a collision were 4.2 decades off, too high in 8, which misses, and is no better than guessing one value for all (rev-vdW-DF2 was 4.0 decades off, too high in 8, and misses). About half of those references are our estimates from the dose that saturates a face, whereas the calculation is for its best site. The 12 chances that H₂ or CH₄ reacts at a collision with a metal were 1.6 decades off, too high in 12, which passes (rev-vdW-DF2 was 1.0 decades off, too high in 10, and passes). The 43 full layers' densities were 27% off, which misses. On metals the outcome was right for 42 of 43 molecules that react on heating, and 18 of 27 that leave whole, which misses. Another 5 of its slowest cases hadn't ended. No rate was checked for a precursor of Mo, Ru or Hf, on a native oxide, or for any precursor on a layer.", "In r²SCAN+rVV10, 39 bound states moved by 0.02 eV on average (1% of the binding), and by 0.2 eV at most. The tops of 34 fastest reactions moved by 0.11 eV (11% of the barrier): four were lower by 0.1 to 0.5 eV, and three were higher, the worst by 0.8 and 1.2 eV. Once a slower reaction's top fell by 0.5 eV, which made it the fastest. Both searches share their potentials and their rules for sites, so they can miss the same path.", "Outside the rates, energies are electronic ones, extrapolated to no smearing, with no zero-point, thermal or entropy terms and no spin–orbit coupling. They hold for this slab and coverage, and the slab's size wasn't varied for this case.", "The face is one ideal slab, without steps, defects or impurities other than any that its description names, and it carries one such molecule in each cell.", "These are calculated steps on ideal slabs, and no forecast of whether or where a film grows, even where the methods agree. A rule that we built on such steps called 22 of 50 published cases of selective deposition rightly (44%), where always saying “no selectivity” gets 25.", "The hydroxylated Si₃N₄ slab isn't in its lowest form. The values here count from the slab as it was prepared, unless they say otherwise."], "binding": {"value": {"quantity": "adsorption energy, which is negative where it binds. With its sign turned it's the barrier to desorption, if none lies in the way of adsorption", "eV": {"r²SCAN+rVV10": -0.05, "HSE06-D3(BJ)": -0.06, "optB88-vdW": -0.05, "rev-vdW-DF2": -0.04, "ωB97M-V": -0.05}, "agreement": "The slab's 5 methods with dispersion agree on the sign, and span 0.02 eV, about a value near zero."}, "held_by": "no bond or hydrogen bond, going by distances", "shortest_distances_Å": {"its H to the face's O": 2.7}, "states": {"the surface alone": {"bonded_neighbours_Å": {"Mo150": "O151 1.68, O152 1.72, O133 1.90, O159 2.03, O155 2.12", "O151": "Mo150 1.68"}, "bader_charges_e": {"Mo150": 2.72, "O151": -0.77}, "gap_eV": {"r²SCAN+rVV10": 2.26, "HSE06-D3(BJ)": 3.24}, "band_edges_from_the_vacuum_eV": {"r²SCAN+rVV10": {"highest_filled": -5.69, "lowest_empty": -3.43}, "HSE06-D3(BJ)": {"highest_filled": -6.32, "lowest_empty": -3.08}}, "dipole_e_Å": -0.45}, "the free molecule": {"bonded_neighbours_Å": {"H167": "H168 0.74"}, "bader_charges_e": {"H167": 0.0}, "homo_lumo_gap_eV": {"r²SCAN+rVV10": 10.91, "HSE06-D3(BJ)": 11.49}}, "the bound molecule": {"bonded_neighbours_Å": {"Mo150": "O151 1.68, O152 1.72, O133 1.90, O159 2.04, O155 2.10", "O151": "Mo150 1.68", "H167": "H168 0.74"}, "bader_charges_e": {"Mo150": 2.73, "O151": -0.78, "H167": 0.02, "sum over the atoms from the gas": 0.0}, "gap_eV": {"r²SCAN+rVV10": 2.2, "HSE06-D3(BJ)": 3.17}, "dipole_e_Å": -0.37}}, "vibrations": {"method": "r²SCAN+rVV10, harmonic, with imaginary wavenumbers written as negative", "moving_atoms": "H2", "zero_point_energy_less_the_reactants_eV": 0.04, "wavenumbers_per_cm": [4397, 228, 184, 150, 98, 49]}, "positions_Å": "O133 1.95 1.40 14.37; Mo150 2.33 2.19 16.07; O151 2.34 0.92 17.17; O152 3.97 2.61 15.77; O155 0.29 2.70 16.00; O159 2.30 3.83 17.26; H167 1.76 1.93 19.61; H168 1.47 2.33 20.16"}, "reactions": [{"sort": "transfer of its hydrogen to the fragment's acac", "equation": "MoO₂(acac)* + H₂ → MoHO₂* + Hacac", "reacting_bonds": {"where_the_path's_search_began": "at the grafted Mo, with the molecule's hydrogen going straight to the acac", "bonds_to_form": ["H168–O159", "Mo150–H167"], "bonds_to_break": ["H167–H168"], "bonds_free_to_break_or_stay": ["Mo150–O155", "Mo150–O159"]}, "outcome": "One saddle was found on the path.", "clusters": "A value “on a cluster” is the slab's in ωB97M-V, plus the named method's less ωB97M-V's on C5H10MoO5, which is cut from each structure around the reacting atoms, with H on its 1 cut bonds. A gas is its own cluster. Those runs are the DFT code's, all-electron and scalar-relativistic, with the functionals in x2c-TZVPPall with added diffuse functions, and with no counterpoise correction. CCSD(T) is on restricted Hartree–Fock orbitals, with a frozen core and frozen natural orbitals, in x2c-TZVPPall, and MP2 adds the step to x2c-QZVPPall with diffuse functions, without extrapolating. Whatever the cluster leaves out, such as most of a molecule's binding by dispersion, stays the hybrid's. As a test of the cut, the change from r²SCAN+rVV10 to ωB97M-V in the barrier differs by 0.01 eV between cluster and slab, or 1% of that value.", "values": [{"quantity": "barrier, from the bound molecule to the highest saddle", "eV": {"r²SCAN+rVV10": 1.27, "HSE06-D3(BJ)": 1.21, "optB88-vdW": 1.27, "rev-vdW-DF2": 1.23, "ωB97M-V": 1.4}, "agreement": "The slab's 5 methods with dispersion span 0.19 eV, or 15% of r²SCAN+rVV10's value."}, {"quantity": "energy of the highest saddle, from the reactants apart", "eV": {"r²SCAN+rVV10": 1.23, "CCSD(T) on a cluster": 1.39, "HSE06-D3(BJ)": 1.15, "optB88-vdW": 1.22, "rev-vdW-DF2": 1.18, "ωB97M-V": 1.36}, "agreement": "The slab's 5 methods with dispersion agree on the sign, and span 0.21 eV, or 17% of r²SCAN+rVV10's value."}, {"quantity": "reaction energy with all the products on the surface, from the reactants apart", "eV": {"r²SCAN+rVV10": 0.93, "CCSD(T) on a cluster": 0.96, "HSE06-D3(BJ)": 0.73, "optB88-vdW": 0.92, "rev-vdW-DF2": 0.88, "ωB97M-V": 0.88}, "agreement": "The slab's 5 methods with dispersion agree on the sign, and span 0.20 eV, or 22% of r²SCAN+rVV10's value."}, {"quantity": "reaction energy with the by-product in the gas, from the reactants apart"}, {"quantity": "desorption energy of the by-product, which includes the surface's relaxation afterwards, with no barrier searched for", "eV": {"r²SCAN+rVV10": 0.95, "HSE06-D3(BJ)": 0.86, "optB88-vdW": 0.98, "rev-vdW-DF2": 0.82, "ωB97M-V": 0.83}, "agreement": "The slab's 5 methods with dispersion agree on the sign, and span 0.16 eV, or 17% of r²SCAN+rVV10's value."}], "notes": ["CCSD(T) on a cluster gave no energy for the surface after the step. Its T₁ diagnostic of 0.028 is too large for one reference to be trusted."], "states": [{"state": "the path's start", "is": "a minimum", "energy_eV": -0.05, "lengths_Å": {"H168–O159": 3.37, "Mo150–H167": 3.6, "H167–H168": 0.74, "Mo150–O155": 2.1, "Mo150–O159": 2.04}, "bonded_neighbours_Å": {"Mo150": "O151 1.68, O152 1.72, O133 1.90, O159 2.04, O155 2.10", "O155": "C154 1.28, Mo150 2.10", "O159": "C157 1.29, Mo150 2.04", "H167": "H168 0.74", "H168": "H167 0.74"}, "bader_charges_e": {"Mo150": 2.73, "O155": -1.22, "O159": -1.2, "H167": 0.02, "H168": -0.02, "sum over the atoms from the gas": 0.0}, "gap_eV": {"r²SCAN+rVV10": 2.2, "HSE06-D3(BJ)": 3.17}, "dipole_e_Å": -0.37}, {"state": "the saddle", "is": "a saddle", "energy_eV": 1.23, "lengths_Å": {"H168–O159": 1.35, "Mo150–H167": 1.93, "H167–H168": 0.91, "Mo150–O155": 2.0, "Mo150–O159": 3.04}, "angles_deg": {"H167–H168–O159": 177, "Mo150–O159–H168": 38, "H168–H167–Mo150": 91, "O155–Mo150–H167": 76, "O159–Mo150–H167": 48}, "imaginary_wavenumber_per_cm": 701, "bonded_neighbours_Å": {"Mo150": "O151 1.68, O152 1.71, O133 1.90, O155 2.00, H167 1.93, H168 2.15", "O155": "C154 1.31, Mo150 2.00", "O159": "C157 1.26", "H167": "H168 0.91, Mo150 1.93", "H168": "H167 0.91, Mo150 2.15"}, "bader_charges_e": {"Mo150": 2.65, "O155": -1.23, "O159": -1.18, "H167": -0.31, "H168": 0.36}, "gap_eV": {"r²SCAN+rVV10": 2.03, "HSE06-D3(BJ)": 2.97}, "dipole_e_Å": -0.5}, {"state": "the path's end", "is": "a minimum", "energy_eV": 0.93, "lengths_Å": {"H168–O159": 1.0, "Mo150–H167": 1.76, "H167–H168": 1.4, "Mo150–O155": 2.08, "Mo150–O159": 3.44}, "bonded_neighbours_Å": {"Mo150": "O151 1.68, O152 1.72, O133 1.93, O155 2.08, H167 1.76", "O155": "C154 1.28, Mo150 2.08", "O159": "H168 1.00, C157 1.31", "H167": "Mo150 1.76", "H168": "O159 1.00"}, "bader_charges_e": {"Mo150": 2.57, "O155": -1.25, "O159": -1.17, "H167": -0.38, "H168": 0.58}, "gap_eV": {"r²SCAN+rVV10": 2.13, "HSE06-D3(BJ)": 3.07}, "dipole_e_Å": -0.46}, {"state": "the surface after the step", "is": "a minimum", "lengths_Å": {"Mo150–H167": 1.72}, "bonded_neighbours_Å": {"Mo150": "O151 1.69, O152 1.70, O133 1.84, H167 1.72", "H167": "Mo150 1.72"}, "bader_charges_e": {"Mo150": 2.47, "H167": -0.33}, "gap_eV": {"r²SCAN+rVV10": 1.82, "HSE06-D3(BJ)": 2.8}, "band_edges_from_the_vacuum_eV": {"r²SCAN+rVV10": {"highest_filled": -6.21, "lowest_empty": -4.39}, "HSE06-D3(BJ)": {"highest_filled": -6.81, "lowest_empty": -4.01}}, "dipole_e_Å": -0.88}, {"state": "the leaving gas", "is": "a molecule of C₅H₈O₂", "lengths_Å": {"H168–O159": 1.04}, "bonded_neighbours_Å": {"O155": "C154 1.25", "O159": "H168 1.04, C157 1.31", "H168": "O159 1.04"}, "bader_charges_e": {"O155": -1.2, "O159": -1.2, "H168": 0.64}, "homo_lumo_gap_eV": {"r²SCAN+rVV10": 4.03, "HSE06-D3(BJ)": 4.89}}], "vibrations_at_its_top": {"method": "r²SCAN+rVV10, harmonic, with imaginary wavenumbers written as negative", "moving_atoms": "C5H9MoO2", "zero_point_energy_less_the_reactants_eV": 0.13, "wavenumbers_per_cm": [3185, 3153, 3146, 3094, 3090, 3029, 3027, 2198, 1610, 1579, 1520, 1478, 1463, 1458, 1444, 1400, 1390, 1375, 1307, 1244, 1209, 1142, 1048, 1043, 1034, 1023, 947, 928, 815, 739, 677, 637, 566, 525, 481, 442, 415, 369, 304, 256, 208, 185, 146, 136, 125, 110, 94, 78, 73, 37, -707]}, "positions_Å": {"the saddle": "O133 1.99 1.37 14.33; Mo150 2.38 1.91 16.11; O151 2.61 0.50 16.99; O152 3.92 2.62 15.89; C153 -1.63 2.64 17.28; C154 -0.32 3.29 16.98; O155 0.49 2.54 16.28; C156 -0.08 4.59 17.36; C157 1.05 5.37 16.99; C158 0.90 6.86 16.95; O159 2.18 4.88 16.71; H160 -2.11 2.33 16.35; H161 -1.45 1.72 17.85; H162 -2.29 3.29 17.84; H163 -0.91 5.12 17.80; H164 0.02 7.15 16.37; H165 0.75 7.22 17.97; H166 1.79 7.32 16.54; H167 2.35 2.89 17.77; H168 2.31 3.68 17.32", "the surface after the step": "O133 1.86 1.40 14.38; Mo150 2.94 1.29 15.87; O151 4.13 0.13 15.60; O152 3.70 2.77 16.18; H167 2.09 0.83 17.29"}}, {"sort": "transfer of its hydrogen to the fragment's O", "equation": "MoO₂(acac)* + H₂ → MoHO(OH)(acac)*", "reacting_bonds": {"where_the_path's_search_began": "at the grafted Mo, with the molecule's hydrogen going straight to the O", "bonds_to_form": ["H168–O151", "Mo150–H167"], "bonds_to_break": ["H167–H168"]}, "outcome": "One saddle was found on the path.", "values": [{"quantity": "barrier, from the bound molecule to the highest saddle", "eV": {"r²SCAN+rVV10": 1.51, "HSE06-D3(BJ)": 1.59, "optB88-vdW": 1.54, "rev-vdW-DF2": 1.49, "ωB97M-V": 1.63}, "agreement": "The slab's 5 methods with dispersion span 0.14 eV, or 9% of r²SCAN+rVV10's value."}, {"quantity": "energy of the highest saddle, from the reactants apart", "eV": {"r²SCAN+rVV10": 1.47, "HSE06-D3(BJ)": 1.53, "optB88-vdW": 1.49, "rev-vdW-DF2": 1.45, "ωB97M-V": 1.59}, "agreement": "The slab's 5 methods with dispersion agree on the sign, and span 0.14 eV, or 10% of r²SCAN+rVV10's value."}, {"quantity": "reaction energy with all the products on the surface, from the reactants apart", "eV": {"r²SCAN+rVV10": 0.37, "HSE06-D3(BJ)": 0.23, "optB88-vdW": 0.39, "rev-vdW-DF2": 0.39, "ωB97M-V": 0.24}, "agreement": "The slab's 5 methods with dispersion agree on the sign, and span 0.16 eV, or 43% of r²SCAN+rVV10's value."}], "states": [{"state": "the saddle", "is": "a saddle", "energy_eV": 1.47, "lengths_Å": {"H168–O151": 1.22, "Mo150–H167": 1.89, "H167–H168": 1.1}, "angles_deg": {"H167–H168–O151": 140, "H168–H167–Mo150": 73}, "imaginary_wavenumber_per_cm": 1463, "bonded_neighbours_Å": {"Mo150": "O152 1.69, O151 1.79, O133 1.87, O159 2.10, O155 2.17, H168 1.89, H167 1.89", "O151": "H168 1.22, Mo150 1.79", "H167": "Mo150 1.89", "H168": "O151 1.22, Mo150 1.89"}, "bader_charges_e": {"Mo150": 2.69, "O151": -0.9, "H167": -0.33, "H168": 0.41, "sum over the atoms from the gas": 0.08}, "gap_eV": {"r²SCAN+rVV10": 1.98, "HSE06-D3(BJ)": 2.93}, "dipole_e_Å": -0.45}, {"state": "the path's end", "is": "a minimum", "energy_eV": 0.37, "lengths_Å": {"H168–O151": 0.99, "Mo150–H167": 1.71, "H167–H168": 3.49}, "bonded_neighbours_Å": {"Mo150": "O152 1.68, O151 1.82, O133 1.90, O159 2.13, O155 2.25, H167 1.71", "O151": "H168 0.99, Mo150 1.82", "H167": "Mo150 1.71", "H168": "O151 0.99"}, "bader_charges_e": {"Mo150": 2.64, "O151": -1.1, "H167": -0.29, "H168": 0.67, "sum over the atoms from the gas": 0.38}, "gap_eV": {"r²SCAN+rVV10": 2.07, "HSE06-D3(BJ)": 3.05}, "dipole_e_Å": -0.68}]}], "other_sorts_that_were_searched": [{"sort": "addition of its H–H to the fragment's oxygen", "equation": "MoO₂(acac)* + H₂ → (MoO₂(acac)·H₂)*, with its H–H bond parted", "outcome": "The potential ranked it behind those above, so DFT didn't follow it."}], "rates": {"about": "Rates are by transition-state theory, from each named method's energies on r²SCAN+rVV10's structures, with a value for each temperature. The spread is the range of the methods' logarithms. rev-vdW-DF2 and optB88-vdW are close kin, so their agreement shows little. Gases are ideal, with their translation, rigid rotation, symmetry number and spin. Calculated vibrations are r²SCAN+rVV10's harmonic ones, of the whole molecule and of the surface's light atoms that it engages. A small imaginary one counts as real, and any under 50 cm⁻¹ is raised to that. Estimated vibrations come from a rule of ours, which turns a gas's rigid motions into soft vibrations and is fitted to calculated ones, so their prefactors are only typical ones. On 919 calculated states, most of them outside that fit, it misses the free energy's thermal part by 12% on average (about 13-fold in a rate at 280 °C), and by far more with bulky ligands, so it's shifted to match a like calculated state where there is one. Where H₂ meets a precursor's fragment, the estimate for a top or an added product is instead the median of the like calculated ones, which misses those by 7% on average. Every site is taken to cover 0.2 nm², to match the calculated one, to ignore its neighbours and to trap each molecule that strikes it while it's empty. Desorption follows from that by detailed balance. “At once” marks a constant over kT/h, about 10¹³ s⁻¹, where this theory fails and no spread is given. A reaction's rate is how fast an unreacted site is converted for good, if that were its only reaction. A product can fall back until its by-product leaves, or until a further step uses it up, which is assumed to take a second. Only the time that a site spends unreacted is counted, so a rate can exceed that step's. The rate includes the wait for a molecule, so it can't exceed the collisions, and methods that all reach that limit may still differ on the barrier. Tunnelling, other conformers and a weakly bound molecule's free gliding are left out, so the spread isn't the whole error. These are single steps on an ideal face, and not rates of growth.", "celsius": [150, 250, 350, 450], "gas_pressure_Pa": 10, "log10_collisions_with_a_site_per_second": [5.3, 5.2, 5.2, 5.1], "the_whole_molecule": {"vibrations": "calculated", "entropy_of_adsorption_J_per_mol_K_at_250_C_and_1_bar": -61, "desorption": {"log10_prefactor_per_second_at_250_C": 12.2, "log10_rate_constant_per_second": {"r²SCAN+rVV10": [12.7, 12.6, 12.5, 12.4], "rev-vdW-DF2": [12.7, 12.6, 12.5, 12.4], "optB88-vdW": [12.7, 12.6, 12.5, 12.4], "HSE06-D3(BJ)": [12.5, 12.5, 12.4, 12.3], "ωB97M-V": [12.7, 12.6, 12.5, 12.4], "spread": [0.2, 0.1, 0.1, 0.1]}}, "log10_share_of_sites_taken_if_it_did_not_react": {"r²SCAN+rVV10": [-7.4, -7.4, -7.3, -7.3], "rev-vdW-DF2": [-7.4, -7.4, -7.4, -7.3], "optB88-vdW": [-7.4, -7.4, -7.3, -7.3], "HSE06-D3(BJ)": [-7.3, -7.3, -7.2, -7.2], "ωB97M-V": [-7.4, -7.4, -7.3, -7.3], "spread": [0.1, 0.1, 0.2, 0.1]}}, "reactions": [{"equation": "MoO₂(acac)* + H₂ → MoHO₂* + Hacac", "vibrations": "calculated", "over_its_transition_state_from_the_bound_molecule": {"log10_prefactor_per_second_at_250_C": 9.6, "arrhenius_activation_energy_eV_at_250_C": {"r²SCAN+rVV10": 1.26, "rev-vdW-DF2": 1.22, "optB88-vdW": 1.26, "HSE06-D3(BJ)": 1.2, "ωB97M-V": 1.39}, "log10_rate_constant_per_second": {"r²SCAN+rVV10": [-5.4, -2.5, -0.6, 0.8], "rev-vdW-DF2": [-4.9, -2.1, -0.2, 1.1], "optB88-vdW": [-5.3, -2.5, -0.5, 0.9], "HSE06-D3(BJ)": [-4.7, -1.9, -0.1, 1.2], "ωB97M-V": [-7.0, -3.8, -1.6, -0.1], "spread": [2.3, 1.9, 1.5, 1.3]}}, "log10_reverse_rate_constant_per_second": {"r²SCAN+rVV10": [10.4, 10.9, 11.3, 11.5], "rev-vdW-DF2": [10.4, 10.9, 11.3, 11.5], "optB88-vdW": [10.5, 11.0, 11.3, 11.6], "HSE06-D3(BJ)": [9.0, 9.8, 10.3, 10.7], "ωB97M-V": [8.3, 9.2, 9.8, 10.3], "spread": [2.2, 1.8, 1.5, 1.3]}, "desorption_of_its_by_product": {"log10_prefactor_per_second_at_250_C": 18.2, "arrhenius_activation_energy_eV_at_250_C": {"r²SCAN+rVV10": 0.81, "rev-vdW-DF2": 0.68, "optB88-vdW": 0.85, "HSE06-D3(BJ)": 0.73, "ωB97M-V": 0.7}, "log10_rate_constant_per_second": {"r²SCAN+rVV10": [8.5, 10.4, 11.6, 12.5], "rev-vdW-DF2": [10.0, 11.6, 12.7, "at once"], "optB88-vdW": [8.1, 10.0, 11.3, 12.2], "HSE06-D3(BJ)": [9.5, 11.2, 12.3, 13.1], "ωB97M-V": [9.9, 11.5, 12.6, "at once"], "spread": [1.9, 1.6, 1.4, null]}}, "log10_chance_that_a_colliding_molecule_reacts_before_it_leaves": {"r²SCAN+rVV10": [-20.1, -15.8, -13.3, -11.7], "rev-vdW-DF2": [-18.1, -14.8, -12.7, -11.3], "optB88-vdW": [-20.4, -16.0, -13.3, -11.7], "HSE06-D3(BJ)": [-17.4, -14.4, -12.5, -11.1], "ωB97M-V": [-19.7, -16.4, -14.2, -12.5], "spread": [3.0, 2.0, 1.7, 1.4]}, "log10_rate_per_site_per_second_if_it_were_the_only_reaction": {"r²SCAN+rVV10": [-14.8, -10.6, -8.1, -6.5], "rev-vdW-DF2": [-12.8, -9.6, -7.6, -6.2], "optB88-vdW": [-15.2, -10.8, -8.2, -6.5], "HSE06-D3(BJ)": [-12.1, -9.2, -7.3, -6.0], "ωB97M-V": [-14.4, -11.2, -9.0, -7.4], "spread": [3.1, 2.0, 1.7, 1.4]}}, {"equation": "MoO₂(acac)* + H₂ → MoHO(OH)(acac)*", "note": "By r²SCAN+rVV10 at 150 °C its product mostly falls back, so its rate rests on the assumed further step, and would be higher if that is quicker.", "vibrations": "calculated and estimated", "over_its_transition_state_from_the_bound_molecule": {"log10_prefactor_per_second_at_250_C": 9.7, "log10_rate_constant_per_second": {"r²SCAN+rVV10": [-8.0, -4.6, -2.3, -0.7], "rev-vdW-DF2": [-7.8, -4.4, -2.2, -0.5], "optB88-vdW": [-8.3, -4.8, -2.5, -0.8], "HSE06-D3(BJ)": [-8.9, -5.4, -2.9, -1.2], "ωB97M-V": [-9.4, -5.8, -3.3, -1.5], "spread": [1.6, 1.4, 1.1, 1.0]}}, "log10_rate_per_site_per_second_if_it_were_the_only_reaction": {"r²SCAN+rVV10": [-16.7, -15.5, -14.7, -14.2], "rev-vdW-DF2": [-16.9, -15.7, -14.9, -14.3], "optB88-vdW": [-17.0, -15.8, -14.9, -14.3], "HSE06-D3(BJ)": [-16.2, -14.2, -13.6, -13.2], "ωB97M-V": [-16.9, -14.3, -13.7, -13.2], "spread": [0.8, 1.6, 1.3, 1.1]}}]}, "notes_on_the_results": {"doubts": ["The crystal's own narrow channels run straight through the slab, to its held back. Its lowest empty level lies at its back.", "The fragment is taken as given. By r²SCAN+rVV10 at 250 °C and 10 Pa it forms at 10^3.0 s⁻¹ for each site."]}, "run_times": ["r²SCAN+rVV10 relaxation, with the learned potential PET-MAD choosing the steps, 10 runs (153 to 168 atoms): 55 to 297 s each on 16 vCPUs (AMD EPYC, Intel Xeon).", "r²SCAN+rVV10 single point, with a search for lower electronic states, 16 runs (153 to 168 atoms): 67 to 429 s each on 16 vCPUs (AMD EPYC, Intel Xeon).", "r²SCAN+rVV10 relaxation of a molecule in the DFT code, with the learned potential PET-MAD choosing the steps, 2 runs (2 to 15 atoms): 13 to 99 s each on 8 vCPUs (AMD EPYC, Intel Xeon).", "r²SCAN+rVV10 single point of a molecule in the DFT code, with a search for lower electronic states, 2 runs (2 to 15 atoms): 18 to 143 s each on 8 vCPUs (AMD EPYC, Intel Xeon).", "search for the step's paths with the learned potential PET-MAD and D3(BJ), 3 runs (168 atoms): 1,294 to 3,832 s each on 16 vCPUs (AMD EPYC, Intel Xeon).", "first guesses at the step's saddles with the learned potential PET-MAD and D3(BJ), 3 runs (168 atoms): 466 to 614 s each on 16 vCPUs (AMD EPYC, Intel Xeon).", "searches for saddles and their ends with a learned potential, and not DFT, 9 runs (168 atoms): 3 to 113 s each on one shared H100.", "turning groups about their bonds, with no energies, 3 runs: 3 to 4 s each on 4 vCPUs (AMD EPYC).", "checks of the proposed structures with the learned potential PET-MAD and D3(BJ), 3 runs (168 atoms): 380 to 408 s each on 8 vCPUs (AMD EPYC).", "r²SCAN+rVV10 search for saddles and their ends in the DFT code, with the learned potential PET-MAD choosing the steps, 2 runs (168 atoms): 1,279 to 1,466 s each on 32 vCPUs (AMD EPYC, Intel Xeon).", "anneals by molecular dynamics, and relaxations with a learned potential, and not DFT, 2 runs (153 to 168 atoms): 15 to 33 s each on one shared H100.", "rev-vdW-DF2 single point of a molecule in the DFT code, with a search for lower electronic states, 2 runs (2 to 15 atoms): 10 to 127 s each on 8 vCPUs (AMD EPYC, Intel Xeon).", "optB88-vdW single point of a molecule in the DFT code, with a search for lower electronic states, 2 runs (2 to 15 atoms): 10 to 132 s each on 8 vCPUs (AMD EPYC, Intel Xeon).", "HSE06-D3(BJ) single point of a molecule in the DFT code, with a search for lower electronic states, 2 runs (2 to 15 atoms): 9 to 191 s each on 8 vCPUs (AMD EPYC, Intel Xeon).", "ωB97M-V single point of a molecule in the DFT code, with a search for lower electronic states, 2 runs (2 to 15 atoms): 25 to 97 s each on 8 vCPUs (AMD EPYC, Intel Xeon).", "rev-vdW-DF2 single point, with a search for lower electronic states (166 atoms): 62 s on 16 vCPUs (AMD EPYC).", "optB88-vdW single point, with a search for lower electronic states (166 atoms): 56 s on 16 vCPUs (AMD EPYC).", "HSE06-D3(BJ) single point, with a search for lower electronic states (166 atoms): 363 s on 16 vCPUs (Intel Xeon).", "ωB97M-V single point, with a search for lower electronic states (166 atoms): 1,263 s on 16 vCPUs (AMD EPYC).", "rev-vdW-DF2 single points on 4 structures in the DFT code, with a search for lower electronic states (168 atoms): 326 s on 16 vCPUs (AMD EPYC).", "optB88-vdW single points on 4 structures in the DFT code, with a search for lower electronic states (168 atoms): 300 s on 16 vCPUs (AMD EPYC).", "HSE06-D3(BJ) single points on 4 structures in the DFT code, with a search for lower electronic states (168 atoms): 1,920 s on 16 vCPUs (Intel Xeon).", "ωB97M-V single points on 4 structures in the DFT code, with a search for lower electronic states (168 atoms): 6,470 s on 16 vCPUs (Intel Xeon).", "rev-vdW-DF2 single points on 3 structures in the DFT code, with a search for lower electronic states (168 atoms): 195 s on 16 vCPUs (AMD EPYC).", "optB88-vdW single points on 3 structures in the DFT code, with a search for lower electronic states (168 atoms): 439 s on 16 vCPUs (Intel Xeon).", "HSE06-D3(BJ) single points on 3 structures in the DFT code, with a search for lower electronic states (168 atoms): 1,307 s on 16 vCPUs (Intel Xeon).", "ωB97M-V single points on 3 structures in the DFT code, with a search for lower electronic states (168 atoms): 4,788 s on 16 vCPUs (Intel Xeon).", "r²SCAN+rVV10 force constants by finite differences in the DFT code, 9 runs (153 to 168 atoms): 142 to 1,221 s each on 16 vCPUs (AMD EPYC, Intel Xeon).", "r²SCAN+rVV10 force constants by finite differences in the DFT code, 2 runs (2 to 15 atoms): 25 to 795 s each on 8 vCPUs (AMD EPYC, Intel Xeon).", "single points of a molecule or a capped cluster in HSE06-D3(BJ), ωB97M-V, r²SCAN+rVV10, in a triple-zeta basis, in the DFT code, 7 runs (2 to 21 atoms): 5 to 50 s each on 8 vCPUs (AMD EPYC, Intel Xeon).", "CCSD(T) of a molecule or a capped cluster in a triple-zeta basis, with MP2 in a quadruple-zeta one, in the DFT code, 4 runs (19 to 21 atoms): 127 to 227 s each on 32 vCPUs (AMD EPYC, Intel Xeon).", "CCSD(T) of a molecule or a capped cluster in a triple-zeta basis, with MP2 in a quadruple-zeta one, in the DFT code, 2 runs (2 to 6 atoms): 5 to 74 s each on 8 vCPUs (AMD EPYC, Intel Xeon).", "CCSD(T) of a molecule or a capped cluster in a triple-zeta basis, with MP2 in a quadruple-zeta one, in the DFT code (15 atoms): 33 s on 16 vCPUs (AMD EPYC)."]}